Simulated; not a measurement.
{"formula": "AlICl6", "space_group": "P2_1", "property": "point defect", "of": {"defect": "Si on Al's site"}, "method": {"name": "r²SCAN+rVV10 supercell at one k-point, searched from several starting structures in PBEsol, corrected for its size, and set against HSE06's band edges", "program": "VASP 6.6.1, with our DFT code for the band edges and the permittivity, and pydefect 0.10.1 for the correction", "known_error": "Twenty donors' levels were 0.15 eV from measured ones on average, but the seven deeper than 0.1 eV were 0.4 off and the worst 1.4; formation energies were 0.5 eV off for Schottky and Frenkel pairs, nearly all in halides, and a like calculation of neutral oxygen vacancies was 0.8 eV off."}, "notes": ["Charges from +1 to −3 were calculated, in a supercell of 48 atoms whose images lie 9.8 Å apart. There, at one k-point, VASP relaxed 17 defect structures with PBEsol, and then, with r²SCAN+rVV10, the best at each charge that the defect held. A relaxation stops, often at its first step in the second functional, once it is predicted to gain under 4 meV more in the first or 8 meV in the second, and that gain is counted. One that runs out of steps may have up to 50 meV left. The size correction (after Kumagai and Oba) uses a static permittivity of 4.1 to 7.1 by axis.", "Only the nearest neighbours are listed, so longer bonds may be left out.", "The remaining notes are on the crystal's structure and ground state.", "The gap of a halide in r²SCAN+rVV10 is typically 25 to 35% too narrow, by our tests.", "With spin–orbit coupling a gap in r²SCAN+rVV10 is usually too narrow, so it needn't be nearer the real one than the gap without."], "caution": "Some of these results are doubtful; see the notes after them.", "values": {"stable_charges": null, "transition_levels": null, "formation_energy_with_fermi_level_at_valence_band_top_eV": null, "formation_energy_with_fermi_level_in_mid_gap_eV": null}, "structure": {"cell": {"a": 6.052, "b": 10.849, "c": 6.981, "beta": 97.88}, "sites": [["Al", "2a", 0.0867, 0, 0.0215], ["I", "2a", 0.4856, 0.3422, 0.3062], ["Cl", "2a", 0.1888, 0.1272, 0.8224], ["Cl", "2a", 0.1932, 0.8138, 0.9521], ["Cl", "2a", 0.1998, 0.04, 0.315], ["Cl", "2a", 0.2005, 0.3868, 0.4915], ["Cl", "2a", 0.2778, 0.4924, 0.0007], ["Cl", "2a", 0.3053, 0.714, 0.4681]], "relaxed_in": "r²SCAN+rVV10", "starting_structure": "a measured one from the Crystallography Open Database"}, "ground_state": {"method": "r²SCAN+rVV10", "program": "our DFT code", "energy_above_hull_meV_per_atom": 9, "magnetic_order": "none"}, "notes_on_the_results": {"notes": ["The band edges are HSE06's, by our DFT code, 3.4 eV apart. Aligned by the mean electrostatic potential, HSE06's valence-band top lies 0.61 eV below r²SCAN+rVV10's, and its conduction-band bottom 0.29 eV above r²SCAN+rVV10's, whose gap is 2.52 eV with the supercell's settings. These values leave out spin–orbit coupling, which narrows the ground state's gap by 0.12 eV. Unless it is said below, a deep level stays put while those edges move, so its depth changes by that edge's shift.", "The defect's levels aren't settled, since at a charge of −2 and −3 the whole cell rearranged. Started from the same rearrangement, the perfect supercell gains nothing that matters in PBEsol, so the rearrangement is the defect's own, and reaches too far for this cell.", "The study goes on without counting those runs of the defect, so none of the numbers below is settled. That leaves no calculated state at a charge of −2 and −3, though one there may be stable. It may lie far lower, so any formation energy below may be far too high, and any charge beyond those that were calculated is a guess. As the Fermi level rises through the gap, the defect's charge goes from +1 to 0, then −1. (+1/0) lies 1.68 eV above the valence-band top and 1.74 eV below the conduction-band bottom. (0/−1) lies 1.92 eV above the valence-band top and 1.50 eV below the conduction-band bottom. A missing state could only deepen the donor level.", "At a charge of +1, it has 4 Cl at 2.01 to 2.05 Å, where Al had 4 Cl at 2.11 to 2.19 Å. At a charge of 0, with one unpaired electron and 53% of the atoms' spin on one I, it has 4 Cl at 2.00 to 2.07 Å, where Al had 4 Cl at 2.11 to 2.19 Å, and one I atom has moved 1.3 Å away from the defect's site. At a charge of −1, it has 4 Cl at 2.00 to 2.07 Å, where Al had 4 Cl at 2.11 to 2.19 Å, and lies 0.3 Å off the site, and one I atom has moved 1.3 Å away from the defect's site.", "Formation energy, not settled: 1.51 eV with the Fermi level in mid-gap (−0.17 eV at the valence-band top and 0.01 eV at the conduction-band bottom), under the conditions of growth that favour the defect most, with chemical potentials, counted from the elements at 0 K, of −7.02 eV for Si and −7.06 eV for Al, in equilibrium with I₂ gas at 1000 K and 1 bar, solid AlCl₃ from the Materials Project and solid SiCl₄ from the Materials Project. By these energies the crystal can't form from Cl₂ and I₂ at 1000 K and 1 bar (−1.20 eV for Cl and −1.06 eV for I), so, of the growths that its competing phases allow, the one that needs the least of those gases is taken, whether or not it is the best. Where the energy is below zero, the defect would form until it had moved the Fermi level. These energies put the crystal 9 meV per atom above its competing phases, which is within the functional's error, so the chemical potentials are those at which those phases coexist.", "At a charge of +1 the defect can capture an electron from the conduction-band bottom, which frees 1.74 eV. Its luminescence isn't settled, since its levels aren't, so these numbers are only for information. The atoms then move, by 16.2 amu^½ Å in mass-weighted distance, and give 1.23 eV to phonons, so the emission peaks at 0.50 eV. Of that relaxation, 0.16 eV is the correction for the cell's size, mostly for the ions' polarisation beyond it. The motion and its forces are only those within the cell. By the forces that set off that motion, the phonons' mean energy is 24 meV, and so the Huang–Rhys factor is 52. That makes the band 0.40 eV wide at half its height in the cold, and 0.62 eV at 300 K. The two states' parabolas cross 0.05 eV up, which is the classical barrier to capture without light. Any error in HSE06's gap passes into these energies.", "At a charge of +1, −1, −2 and −3 at least one starting structure didn't settle, or rearranged the whole cell, and is left out.", "These further numbers aren't settled. States at a charge of −2 and −3 aren't counted, since the whole cell rearranged. If they are counted, then by r²SCAN+rVV10's own states, at +1, 0, −1, −2 and −3, (−1/−3) lies 1.15 eV below the conduction-band bottom, and the uncounted state at a charge of −2 misses being stable by 0.18 eV."]}, "run_times": {"this_property": ["Our DFT code, r²SCAN single point (16 atoms, 24 k-points): 13 s on 4 vCPUs (Intel Xeon).", "Our DFT code, r²SCAN single point (16 atoms, 90 k-points): 26 s on 16 vCPUs (Intel Xeon).", "Our DFT code, r²SCAN single point with band energies (16 atoms, 24 k-points, bands at 79 k-points): 21 s on 16 vCPUs (Intel Xeon).", "Our DFT code, r²SCAN single point with band energies, 2 runs (16 atoms): 25 s (48 k-points, bands at 4 k-points) and 28 s (24 k-points, bands at 15 k-points) on 4 vCPUs (Intel Xeon).", "Our DFT code, HSE06 single point with band energies (16 atoms, 24 k-points, bands at 3 k-points): 2.2 min on 16 vCPUs (Intel Xeon).", "Our DFT code, r²SCAN DFPT Γ-point phonons, permittivity and Born charges with their ground state (16 atoms, 40 k-points, 192-point k-mesh for the field's response in a reduced basis): 22 min on 16 vCPUs (Intel Xeon).", "pydefect, finite-size charge corrections, 19 runs: 2 to 3 s each on 4 vCPUs, summing to 44 s.", "Its runs, timed or not, include those on the perfect crystal, and any on an element, but not those behind its hull of competing phases."]}}